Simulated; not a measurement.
{"formula": "LaRhO3", "space_group": "Pnma", "property": "an insulator's gap by self-consistent GW, the same whatever the starting functional", "method": {"name": "QSGW, starting from the crystal as relaxed in r²SCAN", "program": "VASP 6.6.1; our DFT code", "as_run": ["QSGW, by VASP on top of our DFT code's G₀W₀, on the structure that r²SCAN relaxed in our DFT code, without spin–orbit coupling or phonons. Starting from HSE06, the levels and orbitals are iterated in both G and the screening."], "by_quantity": ["band gap, least direct gap: QSGW"], "in_general": "Quasiparticle self-consistent GW iterates the levels and orbitals until they reproduce themselves, so it doesn't depend on the starting functional. Its screening lacks the attraction between electrons and holes and is too weak, so its gaps were 0.55 eV wider than measured ones on average over 154 crystals (Großmann and colleagues, 2025). Spin–orbit coupling and phonons, which both narrow gaps, are left out. Our DFT code calculates the first step and VASP the further cycles. Our own scripts extrapolate the first step in plane waves and k-points, add the cycles' change, corrected for their coarse mesh, and interpolate onto denser bands."}, "notes": ["QSGW, by VASP on top of our DFT code's G₀W₀, on the structure that r²SCAN relaxed in our DFT code, without spin–orbit coupling or phonons. Starting from HSE06, the levels and orbitals are iterated in both G and the screening."], "values": {"band_gap_by_QSGW_in_eV": 2.54, "least_direct_gap_by_QSGW_in_eV": 2.54}, "structure": {"cell": {"a": 5.751, "b": 7.904, "c": 5.516}, "sites": [["La", "4c", 0.0616, 0.25, 0.4843], ["Rh", "4a", 0, 0, 0], ["O", "4c", 0.4759, 0.25, 0.5966], ["O", "8d", 0.2004, 0.5493, 0.6951]], "relaxed_in": "r²SCAN", "starting_structure": "a measured one from the Crystallography Open Database"}, "notes_on_the_results": {"notes": ["Band gap by QSGW: 2.54 eV, direct, at Γ. Other k-points, in another valley or along a flat band, lie so near an edge in energy that whether the gap is direct is too close to tell. Taken at face value, the conduction band is 0.02 eV higher at the zone-boundary point k = (0, 0.5, 0) than at Γ. Here k is in the reciprocal axes of the conventional cell.", "Between the two edge states HSE06 gives a gap of 2.13 eV, one step of GW from it gives 2.46 and QSGW gives 2.54."], "on_the_method": {"caveats": ["The numerical error is about ±0.20 eV, its largest part from the wide broadening with which the cycles were run."], "uncertainty_of_the_calculation": {"band gap": "0.2 eV"}}}, "run_times": {"this_calculation": ["Our DFT code, G₀W₀@HSE06 quasiparticle energies with their ground state (20 atoms, 32 k-points, 661 bands, 100 eV screening cutoff): 1.8 min on 16 vCPUs (AMD EPYC).", "Our DFT code, G₀W₀@HSE06 quasiparticle energies with their ground state (20 atoms, 64 k-points, 661 bands, 100 eV screening cutoff): 2.5 min on 60 vCPUs (AMD EPYC).", "Our DFT code, G₀W₀@r²SCAN quasiparticle energies with their ground state, 3 runs (20 atoms, 2 k-points): from 21 s (661 bands, 100 eV screening cutoff) to 65 s (1,299 bands, 165 eV screening cutoff) on 4 vCPUs (Intel Xeon), summing to 2.0 min.", "Our DFT code, G₀W₀@r²SCAN quasiparticle energies with their ground state (20 atoms, 2 k-points, 2,479 bands, 260 eV screening cutoff): 47 s on 16 vCPUs (AMD EPYC).", "Our DFT code, r²SCAN single point with band energies (20 atoms, 96 k-points, bands at 16 k-points): 14 s on 4 vCPUs (AMD EPYC)."]}}